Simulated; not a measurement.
{"formula": "Ti4CBi2", "space_group": "I4/mmm", "property": "electric field gradients and quadrupole couplings", "method": {"name": "r²SCAN", "program": "dft", "known_error": "In our tests on 74 crystals, none a known magnet or with a U, 83 quadrupole couplings lay typically 10% from the measured ones, but small ones can be far off, and in four salts with nearly degenerate d orbitals Fe's Mössbauer splittings were mostly 1.6 to 3 times too large."}, "notes": ["The gradients are for atoms at rest. Vzz is the tensor's principal value of largest size. A coupling is the size of eQVzz/h, for the isotope's tabulated quadrupole moment Q (Stone, IAEA, INDC(NDS)-0833, 2021, and for Bi arXiv:2503.19488). A site's number counts its element's sites in the structure's order. The gradients are calculated with harder PAW data than usual, which can change the gradients at elements other than Bi by about a tenth.", "Spin–orbit coupling is left out, which can move the gradients at and beside Bi. In our tests it moved some heavy elements' by next to nothing, and Bi's in Bi₂Se₃ by over half.", "The gradients are those of the magnetic state, whose order, uneven filling of the orbitals or slight distortion can give a site a gradient or an asymmetry that the structure's symmetry forbids. Where it makes a site's atoms differ, the largest is given. An NQR line leaves out the hyperfine field of that order, which would split it.", "The remaining notes are on the crystal's structure and ground state.", "r²SCAN can give a metal moments that are too large, or that the real one lacks, and can choose the wrong order."], "caution": "Some of these results are doubtful; see the notes after them.", "structure": {"cell": {"a": 4.257, "c": 14.409}, "sites": [["Ti", "4c", 0, 0.5, 0], ["Ti", "4e", 0, 0, 0.1437], ["C", "2a", 0, 0, 0], ["Bi", "4e", 0, 0, 0.351]], "relaxed_in": "r²SCAN", "starting_structure": "a calculated one from the Alexandria database"}, "values": {"sites": {"Ti1": {"Vzz_1e21_V_per_m2": -10.7, "asymmetry": 0.28, "isotope": "49Ti", "quadrupole_coupling_size_MHz": 64.0, "highest_NQR_line_MHz": 13.6}, "Ti2": {"Vzz_1e21_V_per_m2": -4.14, "asymmetry": 0.04, "isotope": "49Ti", "quadrupole_coupling_size_MHz": 24.7, "highest_NQR_line_MHz": 5.29}, "C": {"Vzz_1e21_V_per_m2": -0.5, "asymmetry": 0.13}, "Bi": {"Vzz_1e21_V_per_m2": -2.14, "asymmetry": 0.18, "Vzz_axis": "towards a neighbouring Ti", "isotope": "209Bi", "quadrupole_coupling_size_MHz": 21.8, "highest_NQR_line_MHz": 3.63}}}, "ground_state": {"method": "r²SCAN", "program": "dft", "energy_above_hull_meV_per_atom": 32, "magnetic_order": "antiferromagnetic"}, "notes_on_the_results": {"notes": ["At Bi, a coarser mesh of k-points changes the gradient by 9%.", "By Löwdin's projections, Bi's p orbital along the axis of Vzz holds 1.32 electrons, and the two across it 1.30 each on average. These counts move charge from anions to cations, so they compare only between sites with like neighbours, and to about 0.03 electron. In our tests an imbalance of under 0.2 electron followed the gradient poorly.", "At Ti1, Ti2 and C, a coarser mesh of k-points may change the gradient by up to a quarter, or by 0.04 × 10²¹ V/m² where it is small."]}, "run_times": {"this_property": ["r²SCAN single point with electric field gradients, 2 runs (14 atoms, spin-polarised, 800 eV cutoff): 3.5 min (320 k-points) and 5.9 min (864 k-points) on 16 vCPUs (AMD EPYC).", "r²SCAN single point (14 atoms, 320 k-points, spin-polarised): 3.1 min on 16 vCPUs (AMD EPYC).", "Together these used 3.3 vCPU-hours."]}}